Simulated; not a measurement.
{"formula": "Cs3NaU2Te6", "space_group": "C2/m", "property": "magnetic ground state among collinear orders", "method": {"name": "r²SCAN+rVV10", "program": "dft", "known_error": "On compounds of Ce, Yb and the actinides in our tests, it told rightly whether a magnet has a net moment or is an antiferromagnet in 29 of 41, and gave moments to 30 of 43 that have no magnetic order. Its competing phases and elements may have used any of our builds. Put on one zero, their energies agreed within 0.13 meV per atom in nine of ten, but about one magnetic run in fifty ended in another state."}, "notes": ["The moments are spins alone, and a site's is that within a sphere whose radius is about 0.4 of its atom's shortest bond.", "A label such as Te1 counts that element's sites, in the structure's order.", "The values with spin–orbit coupling rest on a further run, with no atom moved and the spins started along c. All the others leave it out. A small change in an actinide's spin doesn't show that the coupling matters little.", "The polarisation is averaged over about 0.1 eV.", "A partly filled 5f shell has several states in r²SCAN, and a calculation can end in one that is up to 0.1 eV per atom above the lowest, with another gap and another ranking of the magnetic orders. In our tests, r²SCAN's volumes for metals with moments on uranium ran from 4% too small to 7% too large.", "The moments on uranium are the spins alone, without the orbital moment, which opposes the spin and is usually as large or larger. The real moments on uranium, and their order, may be quite different, and in many such metals they vanish.", "The ground state's two gaps alone don't show whether spin–orbit coupling has inverted the bands.", "r²SCAN+rVV10 can give a metal moments that are too large, or that the real one lacks, and can choose the wrong order."], "caution": "Some of these results are doubtful; see the notes after them.", "values": {"magnetic_order": "ferromagnetic", "kind_of_order_is_decided_in_this_method": true, "net_moment_μB_per_formula_unit": 4.0, "magnetisation_T": 0.097, "site_moments_μB": {"U": 2.24, "Te1": -0.1, "Te2": -0.1}, "spin_polarisation_at_fermi_level_percent": 100, "whole_band_gap_of_the_insulating_spin_eV": 2.3, "with_spin_orbit": {"sizes_of_spin_moments_μB": {"U": 2.08}, "net_spin_moment_μB_per_formula_unit": 3.83}, "without_it_on_the_same_k_points": {"sizes_of_spin_moments_μB": {"U": 2.24}, "net_spin_moment_μB_per_formula_unit": 4.0}, "list_of_orders": [{"order": "parallel spins", "energy_meV_per_magnetic_atom": 0}, {"order": "spins opposed in none of the U–U pairs at 4.57 Å, all at 4.60 Å and none at 9.22 Å", "energy_meV_per_magnetic_atom": 42}, {"order": "spins opposed in none of the U–U pairs at 4.57 Å, all at 4.60 Å and all at 9.22 Å", "energy_meV_per_magnetic_atom": 42}, {"order": "spins opposed in half of the U–U pairs at 4.57 Å, none at 4.60 Å and all at 9.22 Å", "energy_meV_per_magnetic_atom": 43}, {"order": "spins opposed in all of the U–U pairs at 4.57 Å, all at 4.60 Å and none at 9.22 Å", "energy_meV_per_magnetic_atom": 66}]}, "structure": {"cell": {"a": 7.939, "b": 13.73, "c": 9.215, "beta": 106.44}, "sites": [["Cs", "2a", 0, 0, 0], ["Cs", "4g", 0, 0.3445, 0], ["Na", "2d", 0, 0.5, 0.5], ["U", "4h", 0, 0.1676, 0.5], ["Te", "4i", 0.21, 0, 0.6883], ["Te", "8j", 0.2426, 0.3222, 0.6952]], "relaxed_in": "r²SCAN+rVV10", "starting_structure": "a calculated one from the Alexandria database"}, "ground_state": {"method": "r²SCAN+rVV10", "program": "dft", "energy_above_hull_meV_per_atom": 0}, "notes_on_the_results": {"notes": ["By their coarse meshes of k-points, the list's energies can be several meV off.", "This is the lowest state found from 14 collinear starts. The list's distances and energies, per U, are from rougher runs with fewer k-points, on the structure relaxed from parallel spins. With the two compared states relaxed and with the full k-points, the best other state lies 14.3 meV per U higher. The gap depends on the magnetic order: on the k-points of the final runs in r²SCAN+rVV10, an order with opposed spins at +14.3 meV per U has a gap of about 0.4 eV, where the given order has none. The list leaves out further states, from +44 up.", "It is a half-metal, with its gap in the minority spin. DFT can miss strong correlation in the 5f bands of uranium, so the real states at the Fermi level may be quite different.", "The ground state's bands, in r²SCAN+rVV10, touch or overlap only slightly, and that functional can close a real gap."]}}